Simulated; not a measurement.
{"material": "amorphous Sn₆₉W₁₆Zn₁₅ oxide", "nominal_atomic_percent": {"O": 66.78, "Sn": 22.92, "W": 5.32, "Zn": 4.98}, "how_its_cells_were_made": "The learned potential PET-MAD-S 1.6 cooled 6 melts of about 100 atoms (starting temperature 3300 to 3600 K) at 73 to 79 K/ps, with its pressure corrected to DFT's, to 45% of their starting temperature, and then to 300 K in a few ps. VASP, in r²SCAN+rVV10 without spin, then relaxed each glass's atoms and volume at 0 K. Springs kept the hot anions from pairing. So fast a quench leaves more disorder than a real glass has, and the composition may really crystallise or unmix.", "cell": "Number 3 of 6. One cell's values scatter about the glass's.", "atoms_in_the_cell": {"O": 69, "Sn": 23, "W": 6, "Zn": 5}, "structure": {"method": "A learned potential's quench, last relaxed in r²SCAN+rVV10 by our DFT code.", "cubic_cell_side_angstrom": 11.178, "positions_angstrom": {"O": [[4.03, 8.45, 3.8], [10.54, 8.0, 4.57], [1.91, 9.77, 5.18], [7.45, 8.11, 1.88], [1.13, 3.71, 7.29], [8.72, 9.97, 3.08], [9.72, 6.14, 0.36], [9.9, 4.43, 8.96], [3.89, 2.72, 7.63], [8.33, 8.73, 5.73], [4.37, 11.04, 8.51], [7.75, 0.13, 0.35], [0.49, 6.65, 7.38], [3.64, 5.45, 7.2], [3.67, 0.54, 0.79], [9.56, 2.51, 4.8], [4.84, 3.41, 10.09], [4.15, 2.75, 3.34], [4.27, 8.93, 6.82], [10.7, 10.89, 5.08], [6.0, 5.83, 1.94], [10.39, 9.19, 7.24], [0.59, 7.05, 2.1], [3.93, 8.11, 9.48], [4.06, 0.71, 5.87], [0.01, 0.75, 10.85], [7.47, 4.89, 11.16], [9.26, 3.35, 1.63], [10.79, 0.98, 2.7], [6.66, 7.64, 4.36], [7.86, 8.42, 10.55], [3.49, 8.17, 1.07], [2.91, 5.11, 9.64], [3.26, 0.23, 3.5], [8.29, 2.47, 10.58], [2.29, 10.29, 10.04], [2.5, 4.07, 4.95], [1.52, 9.79, 2.32], [10.77, 4.95, 5.57], [3.24, 6.12, 3.03], [5.68, 0.08, 2.62], [5.93, 10.05, 5.39], [1.58, 6.84, 4.99], [5.9, 4.7, 8.18], [3.45, 4.71, 0.92], [2.01, 2.61, 1.82], [10.27, 8.95, 1.12], [1.35, 1.67, 4.86], [7.72, 1.48, 3.14], [7.06, 1.5, 8.11], [1.86, 9.06, 7.73], [2.25, 2.11, 9.83], [1.4, 6.91, 10.81], [0.71, 0.43, 8.0], [5.31, 5.09, 4.61], [8.24, 4.48, 6.55], [8.32, 0.4, 5.93], [9.09, 6.22, 3.28], [9.19, 10.69, 8.88], [5.81, 2.51, 1.33], [10.54, 8.13, 9.88], [6.2, 2.79, 6.02], [0.6, 4.42, 3.05], [6.04, 6.95, 6.7], [5.34, 6.23, 10.67], [9.96, 2.02, 7.32], [8.61, 6.94, 7.93], [0.17, 3.72, 0.12], [7.05, 9.25, 7.94]], "Sn": [[10.06, 11.14, 7.08], [9.41, 4.16, 10.81], [0.08, 2.87, 5.85], [5.09, 6.73, 3.54], [7.1, 6.81, 0.41], [5.29, 1.27, 7.3], [11.0, 6.15, 3.8], [1.13, 11.11, 3.76], [5.47, 4.37, 0.56], [8.96, 8.68, 8.76], [8.41, 9.64, 1.05], [2.73, 4.21, 2.93], [8.14, 2.4, 6.43], [9.89, 5.57, 7.41], [9.17, 0.56, 4.04], [7.78, 1.97, 1.29], [3.94, 10.04, 4.97], [6.31, 4.98, 6.23], [8.55, 8.05, 3.8], [0.66, 8.37, 6.12], [0.01, 2.81, 1.92], [3.39, 6.69, 10.97], [1.83, 5.36, 6.38]], "W": [[10.98, 7.42, 0.34], [4.2, 4.24, 8.56], [1.29, 0.63, 9.69], [4.42, 1.17, 2.27], [3.46, 9.41, 8.38], [6.64, 8.62, 6.31]], "Zn": [[8.06, 0.83, 9.62], [2.08, 3.69, 10.95], [2.33, 7.96, 2.77], [3.23, 2.3, 5.19], [2.78, 9.96, 0.83]]}}, "density": {"method": "The volume that VASP's r²SCAN+rVV10 gave after the learned potential's quench.", "known_error": "It was 4% from the measured density (root mean square) in 45 oxide glasses and dense films.", "g_per_cm3": 6.26}, "thermal_conductivity": {"method": "Calculated by the harmonic theory of Allen and Feldman, in r²SCAN+rVV10 without spin, by our plane-wave PAW DFT code. That relaxed the cell's atoms again at its volume, to 0.003 eV/Å, and found its force constants by perturbation theory, at 500 eV and Γ. They were interpolated to 4×4×4 wavevectors, with the long-ranged forces of the Born charges. A mode's diffusivity sums its couplings to the others by the heat flux, and we gave that sum's delta function a Gaussian's standard deviation of 1 meV, which is four spacings of the lower half of the modes. The modes have Bose–Einstein statistics, and the structure is frozen at every temperature. Anharmonicity, the long free paths of sound waves, any electrons' heat and a film's interfaces are left out.", "known_error": "It usually reads low, and it failed its check on films. For about 55 bulk oxide glasses at room temperature, it gave a median 0.8 of the measured value, and 0.65 to 1.1 for eight in ten. About a quarter of those were measured as diffusivities, which we multiplied by our own heat capacities. For 19 oxide and nitride films the median was 0.8 too, but that range was 0.5 to 1.6, and it predicted the changes between one laboratory's films no better than assuming none. In–Zn and In–Ga–Zn oxides read 0.45 to 0.75, and no oxide of Hf or Zr could be checked. Other temperatures are nearly unchecked, and the cold values can be much lower still, as Si₃N₄'s was at 100 K.", "at_300_k_w_per_m_k": 0.651, "along_x_y_and_z_at_300_k_w_per_m_k": [0.655, 0.702, 0.596], "by_temperature_w_per_m_k": {"100 K": 0.377, "150 K": 0.487, "200 K": 0.562, "250 K": 0.614, "300 K": 0.651, "400 K": 0.698, "500 K": 0.724, "600 K": 0.74}}, "dielectric_response": {"method": "Perturbation theory in r²SCAN+rVV10 by our DFT code, on a shifted 2×2×2 mesh, with the ions' part from the harmonic modes at Γ. One soft mode can dominate that part in a cell.", "known_error": "These weren't themselves checked against measurements. In 356 oxide cells both constants were a median 2% above those of a method in VASP, whose static constant erred by about 25% against measured oxides. That one was 1.6 to 1.8 times too high for five of nine films with much La or Zr, and only 0.4 to 0.6 of the four highest measured constants, those of Nb₂O₅, SrTa₂O₆, LaLuO₃ and a bismuth borate.", "electronic_dielectric_constant": 4.03, "static_dielectric_constant": 12.6, "mean_born_charges_e": {"O": -2.0, "Sn": 4.12, "W": 5.27, "Zn": 2.27}}, "run_times": ["r²SCAN+rVV10 relaxation, perturbation theory with a field and Allen–Feldman sums in our DFT code (103 atoms): 763 s on 16 vCPUs (AMD EPYC)."]}